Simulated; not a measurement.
{"formula": "Mg2Bi", "space_group": "P4/nmm", "property": "Bader charges", "method": {"name": "r²SCAN+rVV10, with Bader's analysis of the density", "program": "our DFT code", "known_error": "In our tests on over 100 crystals, our DFT code's and VASP's mean charges of an element differed by 0.01 e in the median, and by about 0.3 e at most, in perchlorates, where our DFT code's match a calculation with all the electrons."}, "notes": ["Sites are numbered by element in the order of the structure's list, and are given only where an element's atoms differ by 0.05 e or more.", "A Bader charge is not an oxidation state: in a salt it's usually smaller, and in an alloy it also counts how the atoms share the space.", "Our own script averages the atoms' charges, and gives any maximum of the density on a bond between two like atoms of a non-metal or metalloid to those atoms.", "Electrons between the atoms, as in an electride, count as an atom's unless the density has a maximum there.", "The values leave out spin–orbit coupling."], "caution": "The crystal's structure or ground state is in some doubt; see the notes after the results.", "values": {"mean_charges_e": {"Mg": 1.33, "Bi": -2.65}, "charges_of_unlike_sites_e": {"Mg1": 1.46, "Mg2": 1.19}, "mean_basin_volumes_Å3": {"Mg": 9.7, "Bi": 56.8}}, "structure": {"origin_choice": 2, "cell": {"a": 4.53, "c": 7.43}, "sites": [["Mg", "2a", 0.75, 0.25, 0], ["Mg", "2c", 0.25, 0.25, 0.3195], ["Bi", "2c", 0.25, 0.25, 0.7238]], "relaxed_in": "r²SCAN+rVV10", "starting_structure": "a calculated one from the Alexandria database"}, "ground_state": {"method": "r²SCAN+rVV10", "program": "our DFT code", "energy_above_hull_meV_per_atom": 91, "magnetic_order": "none"}, "notes_on_the_results": {"notes": ["The remaining notes are on the crystal's structure and ground state.", "Another structure of this formula, one built by analogy with a form of Ca₂Bi, in space group I4/mmm, lies 52 meV per atom below the crystal."]}, "run_times": {"this_property": ["Our DFT code, r²SCAN+rVV10 single point with Bader charges (6 atoms, 576 k-points): 25 s on 4 vCPUs (Intel Xeon)."]}}